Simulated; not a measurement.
{"formula": "C9H11ClN4", "space_group": "P-1", "property": "Bader charges", "method": {"name": "r²SCAN+rVV10, with Bader's analysis of the density", "program": "our DFT code", "known_error": "In our tests on over 100 crystals, our DFT code's and VASP's mean charges of an element differed by 0.01 e in the median, and by about 0.3 e at most, in perchlorates, where our DFT code's match a calculation with all the electrons."}, "notes": ["Sites are numbered by element in the order of the structure's list, and are given only where an element's atoms differ by 0.05 e or more.", "A Bader charge is not an oxidation state: in a salt it's usually smaller, and in an alloy it also counts how the atoms share the space.", "Our own script averages the atoms' charges, and gives any maximum of the density on a bond between two like atoms of a non-metal or metalloid to those atoms.", "The remaining notes are on the crystal's structure and ground state.", "In a crystal of molecules, the gap in r²SCAN+rVV10 was typically 35 to 45% narrower than by G₀W₀ in our tests."], "values": {"mean_charges_e": {"C": 0.54, "H": 0.04, "N": -1.27, "Cl": -0.2}, "charges_of_unlike_sites_e": {"C1": 0.35, "C2": -0.01, "C3": 0.92, "C4": 0.37, "C5": 1.62, "C6": 0.67, "C7": 0.82, "C8": -0.02, "C9": 0.12, "H1": 0.06, "H2": 0.07, "H3": 0.01, "H4": 0.02, "H5": 0.03, "H6": 0.1, "H7": 0.03, "H8": 0.03, "H9": 0.02, "H10": 0.05, "H11": 0.03}, "mean_basin_volumes_Å3": {"C": 8.3, "H": 6.7, "N": 16.0, "Cl": 30.0}}, "structure": {"cell": {"a": 6.87, "b": 7.187, "c": 10.362, "alpha": 96.48, "beta": 106.86, "gamma": 93.19}, "sites": [["C", "2i", -0.0025, 0.2708, 0.1816], ["C", "2i", 0.1071, 0.5586, 0.7834], ["C", "2i", 0.3067, 0.8192, 0.2815], ["C", "2i", 0.3097, 0.3771, 0.1235], ["C", "2i", 0.335, 0.2873, 0.3469], ["C", "2i", 0.3479, 0.7171, 0.5057], ["C", "2i", 0.3534, 0.2005, 0.5532], ["C", "2i", 0.3679, 0.2153, 0.0385], ["C", "2i", 0.4316, 0.7801, 0.4073], ["H", "2i", 0.0386, 0.8466, 0.7689], ["H", "2i", 0.05, 0.7747, 0.928], ["H", "2i", 0.0712, 0.5234, 0.6732], ["H", "2i", 0.0595, 0.4364, 0.8242], ["H", "2i", 0.1966, 0.4552, 0.0595], ["H", "2i", 0.1828, 0.6971, 0.4836], ["H", "2i", 0.2337, 0.1192, 0.9826], ["H", "2i", 0.272, 0.5881, 0.8244], ["H", "2i", 0.4356, 0.269, 0.9652], ["H", "2i", 0.4422, 0.4759, 0.1771], ["H", "2i", 0.4785, 0.1362, 0.1035], ["N", "2i", 0.1983, 0.8498, 0.1788], ["N", "2i", 0.2192, 0.3125, 0.2237], ["N", "2i", 0.2381, 0.2332, 0.436], ["N", "2i", 0.4591, 0.6828, 0.6252], ["Cl", "2i", 0.231, 0.1274, 0.6656]], "relaxed_in": "r²SCAN+rVV10", "starting_structure": "a measured one from the Crystallography Open Database"}, "ground_state": {"method": "r²SCAN+rVV10", "program": "our DFT code", "energy_above_hull_meV_per_atom": 252, "magnetic_order": "none"}, "notes_on_the_results": {"notes": ["The remaining notes are on the crystal's structure and ground state.", "Its volume ends 5% smaller than in the measured structure from which it began. The calculation leaves out thermal and zero-point expansion."]}, "run_times": {"this_property": ["Our DFT code, r²SCAN+rVV10 single point with Bader charges (50 atoms, 96 k-points): 19 s on 16 vCPUs (AMD EPYC)."]}}